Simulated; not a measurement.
{"formula": "Cd2BeO3", "space_group": "Cmc2_1", "property": "piezoelectric response", "method": {"name": "r²SCAN, from the Berry phases and stresses of strained cells, the Born charges and the vibrations at Γ, at 0 K", "program": "dft", "known_error": "In our tests of r²SCAN on three crystals like wurtzite, d₃₃ was 2 to 20% from the measured one, and a soft crystal's coefficients, or those whose electrons' and atoms' parts largely cancel, can be much further off."}, "notes": ["The coefficients are the independent ones of one domain, in Voigt's notation, with x along a and y in the plane of a and b. e is for a held strain, and d for a free crystal.", "The remaining notes are on the crystal's structure and ground state.", "The gap of an oxide of Zn, Cd, In or tetravalent Sn in r²SCAN is often half the real one."], "values": {"largest_longitudinal_e_C_per_m2": 2.02, "largest_longitudinal_d_pC_per_N": 25.0, "largest_shear_d_pC_per_N": 32.1, "size_of_hydrostatic_d_pC_per_N": 2.7, "largest_longitudinal_g_mV_m_per_N": 129, "largest_thickness_coupling_k2_percent": 15.3, "largest_shear_thickness_coupling_k2_percent": 25.4, "largest_clamped_film_e31f_C_per_m2": 2.21, "largest_harvesting_figure_GPa": 33.0, "e_C_per_m2": {"e15": 0.41, "e24": 0.34, "e31": 0.63, "e32": 0.9, "e33": -2.02}, "d_pC_per_N": {"d15": 9.5, "d24": 6.2, "d31": 7.3, "d32": 15.0, "d33": -25.0}, "elastic_constants_GPa": {"C11": 204, "C12": 113, "C13": 102, "C22": 200, "C23": 117, "C33": 181, "C44": 55.5, "C55": 43.1, "C66": 31.8}}, "structure": {"cell": {"a": 10.066, "b": 5.78, "c": 4.972}, "sites": [["Cd", "8b", 0.1554, 0.186, 0], ["Be", "4a", 0, 0.3484, 0.4795], ["O", "4a", 0, 0.4127, 0.1562], ["O", "8b", 0.1367, 0.1936, 0.5453]], "relaxed_in": "r²SCAN", "starting_structure": "a calculated one from the Alexandria database"}, "ground_state": {"method": "r²SCAN", "program": "dft", "energy_above_hull_meV_per_atom": 82, "magnetic_order": "none"}, "notes_on_the_results": {"notes": ["The longitudinal e is largest in size along c, at −2.02 C/m². Of that, +0.36 comes from the electrons with the atoms held, and −2.38 from the atoms' shifts, to which the vibration at 218 cm⁻¹ (68% O, 22% Cd and 10% Be, by kinetic energy) gives −2.05.", "A plate's most nearly longitudinal thickness vibration has a coupling k² of up to 15.3%, with the plate's normal along c. Along it, the static permittivity with the cell held is 14.1, and the stiffness against stretching is 181 GPa. A shear thickness vibration's k² is up to 25.4%, with the normal along (x, y, z) = (0.00, 0.59, 0.80). Its motion is along (x, y, z) = (0.00, 0.79, −0.61), with an e of 1.20 C/m² in size and a stiffness at zero field of 37.9 GPa. The static permittivity along that normal is 12.5.", "In a film that its substrate holds in the plane, the transverse coefficient e₃₁,f, which is the charge on its faces for a stretch in the plane, is up to 2.21 C/m² in size, with the film's normal along c. With that normal, e₃₁,f is +2.21 C/m² for a stretch along (x, y, z) = (0.00, 1.00, 0.00), against +1.77 for one across that. Of the +2.21, −0.44 comes from the electrons with the atoms held, and +2.65 from the atoms' shifts, to which the vibration at 218 cm⁻¹ (68% O, 22% Cd and 10% Be, by kinetic energy) gives +2.14. The harvesting figure e₃₁,f²/ε is up to 33.0 GPa, with the normal along c, where the film's relative permittivity is 16.7.", "In size, the largest longitudinal d is 25.0 pC/N, along c. The largest voltage coefficient g of a plate with electrodes on its faces, which is d over the free crystal's permittivity, both along its normal, is 129 mV m/N, along c. The largest shear coefficient of any cut is 32.1 pC/N in size, with the field along (x, y, z) = (0.00, 0.56, 0.83), and the shear in a plane that contains the field. The hydrostatic coefficient, which is the polarisation that an equal pressure on all sides gives, is 2.7 pC/N in size. For a field along the polar axis, in whichever sense gives the larger result, the least of the three principal strain coefficients is −15.0 pC/N."]}, "run_times": {"this_property": ["r²SCAN DFPT Γ-point phonons, permittivity and Born charges with their ground state (12 atoms, 160 k-points, further k-points of its own for the field's response): 1.7 min on 16 vCPUs (AMD EPYC).", "r²SCAN single point with Berry-phase polarisation, 7 runs (12 atoms, 252 k-points): 37 to 66 s each on 4 vCPUs (AMD EPYC), summing to 7.0 min.", "Together these used 56 vCPU-minutes."]}}